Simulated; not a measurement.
{"series": "B on Si's site in β-Si3N4, at each charge, as a scatterer of heat", "what_changes": "the charge", "about": "These values are gathered from the members' own records, and the series may have further members that aren't given here. A pair of members is compared in the methods that have both. The methods disagree on it if two put it in opposite orders, each by more than any stated margin, and it's otherwise too close to tell if one is within that margin. Signs are counted likewise. A percentage is null where the mean size is within the margin. Agreement between methods doesn't show that they're right.", "quantities": [{"quantity": "the thermal resistivity that 1e20 defects per cm³ add at 300 K, in m K/kW", "methods_and_checks": ["Each value is from VASP's force constants in that method, our T-matrix for one defect, and phono3py's Boltzmann equation, with our own sum over the three lowest branches. HSE06 and PBEsol take part of their force constants from r²SCAN, so the three aren't independent. Scattering by free carriers is left out, and for dopants that give them the measured added resistivity is typically four times r²SCAN's. For other impurities r²SCAN's is typically off by a factor of 1.6, either way. Both missed our pass mark of 1.5. Defects nearly always lower the conductivity, so the tally of signs says little here."], "members": [{"member": "a charge of 0", "note": "Our conductivity of pure β-Si3N4 is 1.5 to 2 times the measured one.", "r²SCAN": 1.71, "HSE06": 1.77, "PBEsol": 2.13}, {"member": "a charge of −1", "note": "Our conductivity of pure β-Si3N4 is 1.5 to 2 times the measured one.", "r²SCAN": 0.951, "HSE06": 0.996, "PBEsol": 1.15}], "agreement": {"all methods": {"on_each_member's_sign": {"agree": 2, "disagree": 0}, "on_each_pair's_order": {"agree": 1, "disagree": 0}}, "HSE06 against r²SCAN": {"on_each_member's_sign": {"agree": 2, "disagree": 0}, "on_each_pair's_order": {"agree": 1, "disagree": 0}, "mean_difference": 0.0525, "mean_absolute_difference_as_percent_of_the_mean_size": 3.9, "mean_absolute_difference_in_changes_between_members_as_percent_of_their_mean_size": 2.0}, "PBEsol against r²SCAN": {"on_each_member's_sign": {"agree": 2, "disagree": 0}, "on_each_pair's_order": {"agree": 1, "disagree": 0}, "mean_difference": 0.309, "mean_absolute_difference_as_percent_of_the_mean_size": 23.3, "mean_absolute_difference_in_changes_between_members_as_percent_of_their_mean_size": 29.1}}}, {"quantity": "the fall in the conductivity, as a mean over directions, at 300 K with 1e20 defects per cm³, in per cent", "methods_and_checks": ["Each value is from VASP's force constants in that method, our T-matrix for one defect, and phono3py's Boltzmann equation, with our own sum over the three lowest branches. HSE06 and PBEsol take part of their force constants from r²SCAN, so the three aren't independent. Scattering by free carriers is left out, and for dopants that give them the measured added resistivity is typically four times r²SCAN's. For other impurities r²SCAN's is typically off by a factor of 1.6, either way. Both missed our pass mark of 1.5. Defects nearly always lower the conductivity, so the tally of signs says little here."], "members": [{"member": "a charge of 0", "note": "Our conductivity of pure β-Si3N4 is 1.5 to 2 times the measured one.", "r²SCAN": 26.2, "HSE06": 26.8, "PBEsol": 26.0}, {"member": "a charge of −1", "note": "Our conductivity of pure β-Si3N4 is 1.5 to 2 times the measured one.", "r²SCAN": 16.5, "HSE06": 17.1, "PBEsol": 15.9}], "agreement": {"margin": 1.0, "all methods": {"on_each_member's_sign": {"agree": 2, "disagree": 0}, "on_each_pair's_order": {"agree": 1, "disagree": 0}}, "HSE06 against r²SCAN": {"on_each_member's_sign": {"agree": 2, "disagree": 0}, "on_each_pair's_order": {"agree": 1, "disagree": 0}, "mean_difference": 0.6, "mean_absolute_difference_as_percent_of_the_mean_size": 2.8, "mean_absolute_difference_in_changes_between_members_as_percent_of_their_mean_size": 0.0}, "PBEsol against r²SCAN": {"on_each_member's_sign": {"agree": 2, "disagree": 0}, "on_each_pair's_order": {"agree": 1, "disagree": 0}, "mean_difference": -0.4, "mean_absolute_difference_as_percent_of_the_mean_size": 1.9, "mean_absolute_difference_in_changes_between_members_as_percent_of_their_mean_size": 4.1}}}, {"quantity": "the guest's mean stiffness against being moved alone, as a change in per cent from that of the atom that it replaces", "methods_and_checks": ["Each value is from VASP's force constants in that method, our T-matrix for one defect, and phono3py's Boltzmann equation, with our own sum over the three lowest branches. HSE06 and PBEsol take part of their force constants from r²SCAN, so the three aren't independent. Scattering by free carriers is left out, and for dopants that give them the measured added resistivity is typically four times r²SCAN's. For other impurities r²SCAN's is typically off by a factor of 1.6, either way. Both missed our pass mark of 1.5."], "members": [{"member": "a charge of 0", "note": "Our conductivity of pure β-Si3N4 is 1.5 to 2 times the measured one.", "r²SCAN": -47.0, "HSE06": -43.0, "PBEsol": -45.0}, {"member": "a charge of −1", "note": "Our conductivity of pure β-Si3N4 is 1.5 to 2 times the measured one.", "r²SCAN": -45.0, "HSE06": -42.0, "PBEsol": -41.0}], "agreement": {"margin": 2.0, "all methods": {"on_each_member's_sign": {"agree": 2, "disagree": 0}, "on_each_pair's_order": {"agree": 0, "disagree": 0, "too_close_to_tell": 1}}, "HSE06 against r²SCAN": {"on_each_member's_sign": {"agree": 2, "disagree": 0}, "on_each_pair's_order": {"agree": 0, "disagree": 0, "too_close_to_tell": 1}, "mean_difference": 3.5, "mean_absolute_difference_as_percent_of_the_mean_size": 7.6, "mean_absolute_difference_in_changes_between_members_as_percent_of_their_mean_size": null}, "PBEsol against r²SCAN": {"on_each_member's_sign": {"agree": 2, "disagree": 0}, "on_each_pair's_order": {"agree": 0, "disagree": 0, "too_close_to_tell": 1}, "mean_difference": 3.0, "mean_absolute_difference_as_percent_of_the_mean_size": 6.5, "mean_absolute_difference_in_changes_between_members_as_percent_of_their_mean_size": null}}}]}